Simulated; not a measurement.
{"formula": "SiP2O7", "space_group": "Pa-3", "property": "the phonon spectrum, its stability, and the vibrational entropy and zero-point energy", "method": {"name": "harmonic phonons, starting from the crystal as relaxed in r²SCAN", "program": "dft", "settings": {"functional": "PBEsol"}, "run_in": "PBEsol", "as_run": ["The crystal was first relaxed again in that method, from 11.24 to 11.37 Å³ per atom.", "The LO–TO splitting is from Born charges and ε∞ found by perturbation theory with PBEsol."], "by_quantity": ["highest phonon at Γ without LO–TO splitting: PBEsol, harmonic, on the crystal relaxed again in that"], "in_general": "Force constants come from frozen waves, after relaxing the crystal again if the functional is another, and the LO–TO splitting from Born charges. Anharmonicity is left out, so a structure that heat keeps stable can have imaginary modes. Soft modes depend strongly on the cell, and therefore on the functional. Nine in ten simple crystals' entropies lie within 6% of measured ones (76 tests; CRC Handbook; Robie and Hemingway, 1995). The DFT code gives the forces and Born charges. Our own scripts find the force constants and frequencies at the calculated wavevectors. phonopy interpolates between them, and the scripts sum over its modes.", "caveats": ["This is the small average cell, with straight P–O–P links. The real cubic crystal has a cell 27 times as large, in which most are bent."]}, "notes": ["Harmonic phonons with PBEsol, by frozen waves at 4 distinct wavevectors, interpolated by phonopy from a superlattice that is at least 15 Å across. The crystal was first relaxed again in that method, from 11.24 to 11.37 Å³ per atom. The LO–TO splitting is from Born charges and ε∞ found by perturbation theory with PBEsol.", "Dispersion: the lowest and highest modes' frequencies in cm⁻¹ along three lines from Γ, in the reciprocal axes of the conventional cell, up to the wave that doubles the primitive cell. A point with * is interpolated. At ζ = 0 the modes have the field of a long wave along that line."], "caution": "Some of these results are doubtful; see the notes after them.", "values": {"has_no_imaginary_phonon_by_PBEsol": false, "lowest_optical_phonon_at_Γ_(negative_if_imaginary)_by_PBEsol_in_cm⁻¹": 91, "highest_phonon_at_Γ_without_the_LO_shift_by_PBEsol_in_cm⁻¹": 1328, "lowest_phonon_among_the_waves_that_double_the_cell_(negative_if_imaginary)_by_PBEsol_in_cm⁻¹": -76, "most_imaginary_phonon_(negative_or_0_if_there_is_none)_by_PBEsol_in_cm⁻¹": -76, "top_of_the_phonon_spectrum_by_PBEsol_in_cm⁻¹": 1330, "mean_phonon_frequency_by_PBEsol_in_cm⁻¹": null, "ratio_of_the_lowest_phonon_gap's_upper_edge_to_its_lower_(1_if_there_is_no_gap)_by_PBEsol": null, "zero-point_energy_by_PBEsol_in_meV_per_atom": null, "vibrational_entropy_at_298_K_by_PBEsol_in_J/(K·mol_of_atoms)": null, "harmonic_heat_capacity_at_298_K_by_PBEsol_in_J/(K·mol_of_atoms)": null}, "structure": {"cell": {"a": 7.66}, "sites": [["Si", "4a", 0, 0, 0], ["P", "8c", 0.3805, 0.3805, 0.3805], ["O", "4b", 0.5, 0.5, 0.5], ["O", "24d", 0.0612, 0.6943, 0.3971]], "relaxed_in": "r²SCAN", "starting_structure": "a calculated one from the Materials Project"}, "notes_on_the_results": {"notes": ["Structure in PBEsol: {\"group\": \"Pa-3\", \"cell\": {\"a\": 7.689}, \"sites\": [[\"Si\", \"4a\", 0, 0, 0], [\"P\", \"8c\", 0.3805, 0.3805, 0.3805], [\"O\", \"4b\", 0.5, 0.5, 0.5], [\"O\", \"24d\", 0.061, 0.694, 0.3969]]} Neighbours: Si has 6 O at 1.75 Å [SiO₆ octahedron]. P has 4 O (3 at 1.51 and 1 at 1.59 Å). O1 has 2 P at 1.59 Å (180° apart). O2 has 1 P at 1.51 Å and 1 Si at 1.75 Å (P–O–Si 158°).", "Stability: there are imaginary modes at 3 of the 4 wavevectors that were calculated. The lowest mode is 76i cm⁻¹ at R. It has 91% of its kinetic energy on O. O moves furthest. So the crystal would distort at 0 K, unless zero-point motion prevents it. Heat can make such a structure stable, which harmonic phonons can't show.", "At Γ the optical modes are at 91 (×2), 98 (×3), 108, 108 (×3), 132 (×3), 178, 198 (×3), 220 (×3), 230 (×2), 240, 240 (×2), 257 (×3), 259 (×3), 314 (×3), 355 (×3), 361 (×3), 364 (×3), 368, 383 (×2), 385 (×2), 389 (×3), 413 (×3), 415 (×2), 419 (×3), 419, 420 (×3), 425 (×3), 528 (×2), 544 (×3), 558 (×3), 596, 615 (×3), 640 (×3), 650 (×2), 666 (×3), 685, 702 (×3), 1027, 1028 (×3), 1115 (×2), 1118 (×3), 1163 (×3), 1169 (×3), 1173 (×3), 1173, 1177 (×2), 1189 (×3), 1223 and 1328 (×3) cm⁻¹. That is without the field of a longitudinal wave, which raises no mode above the highest. The whole spectrum's top is 1330 cm⁻¹.", "On the zone's boundary, where a wave doubles the cell, the lowest mode at each point is 76i cm⁻¹ at R, 59i cm⁻¹ at M and 52i cm⁻¹ at X.", "The following don't count as values, since they need every mode to be real. With every imaginary mode, which is 2.3% of all, taken as a real one of the same size, the sums over the zone give a mean frequency of 557 cm⁻¹, a zero-point energy of 103.5 meV per atom, and at 298 K an entropy of 14.5 and a heat capacity of 15.1 J/(K·mol of atoms). The lowest gap in the spectrum runs from 627 to 636 cm⁻¹.", "Along (ζ, 0, 0), ζ = 0: 0 (×3), 91 (×2), 98 (×3), 108, 108 (×2), 108, 132 (×2), 133, 178, 198 (×3), 220 (×3), 230 (×2), 240, 240 (×2), 257 (×2), …, 1187, 1189 (×2), 1223, 1315, 1328 (×3); ζ = 1/4*: 46i, 36, 46, 71, 78, 88, 90, 101, 103, 105, 116, 123, 142, 145, 148, …, 1189, 1218, 1317, 1326, 1329 (×2); ζ = 3/8*: 61i, 5i, 47, 64, 65, 92, 94, 108, 109, 109, 118, 133, 137, 137, 164, …, 1197, 1213, 1319, 1324, 1330 (×2); ζ = 1/2: 52i (×2), 44 (×2), 90 (×2), 106 (×2), 114 (×2), 121 (×2), 124 (×2), 167 (×2), 177 (×2), 188 (×2), 212 (×2), 238 (×2), 254 (×2), 258 (×2), 296 (×2), …, 1181 (×2), 1186 (×2), 1206 (×2), 1322 (×2), 1330 (×2).", "Along (ζ, ζ, 0), ζ = 0: as above; ζ = 1/4*: 57i, 30i, 32, 49, 67, 85, 89, 96, 96, 105, 119, 130, 139, 144, 170, …, 1189, 1215, 1319, 1327 (×2), 1329; ζ = 3/8*: 65i, 53i, 52i, 13i, 31, 64, 69, 77, 116, 128, 131, 136, 142, 146, 170, …, 1207, 1322, 1326, 1327, 1329; ζ = 1/2: 59i (×4), 50 (×4), 129 (×4), 167 (×4), 187 (×4), 235 (×4), 257 (×4), 290 (×4), 312 (×4), 333 (×4), 340 (×4), 368 (×4), 389 (×4), 404 (×4), 427 (×4), …, 1147 (×4), 1161 (×4), 1180 (×4), 1197 (×4), 1326 (×4).", "Along (ζ, ζ, ζ), ζ = 0: as above; ζ = 1/4*: 42i, 15i (×2), 30, 46 (×2), 72, 94, 107 (×2), 118 (×2), 139 (×2), 175, 194, 195 (×2), 204 (×2), 208, 224 (×2), …, 1193, 1213, 1320, 1327 (×2), 1328; ζ = 1/2: 76i (×4), 99 (×4), 110 (×4), 152 (×4), 182 (×4), 237 (×4), 268 (×4), 273 (×4), 328 (×4), 348 (×4), 356 (×4), 361 (×4), 389 (×4), 389 (×4), 417 (×4), …, 1145 (×4), 1173 (×4), 1180 (×4), 1205 (×4), 1324 (×4)."], "on_the_method": {"caveats": ["Stability: there are imaginary modes at 3 of the 4 wavevectors that were calculated.", "The following don't count as values, since they need every mode to be real. With every imaginary mode, which is 2.3% of all, taken as a real one of the same size, the sums over the zone give a mean frequency of 557 cm⁻¹, a zero-point energy of 103.5 meV per atom, and at 298 K an entropy of 14.5 and a heat capacity of 15.1 J/(K·mol of atoms)."]}}, "run_times": {"this_calculation": ["PBEsol single point, 3 runs (40 atoms): from 6 s (3×3×3 k-mesh) to 11 s (5×5×5 k-mesh) on 4 vCPUs (AMD EPYC), summing to 26 s.", "PBEsol single point, 47 runs: from 7 s (40 atoms, 32 k-points) to 24 s (80 atoms, 16 k-points) on 16 vCPUs, summing to 11 min.", "PBEsol relaxation (40 atoms, 3×3×3 k-mesh, 5 steps): 10 s on 4 vCPUs (AMD EPYC).", "PBEsol single point with band energies, 2 runs (40 atoms, 3×3×3 k-mesh): 6 s (bands at 2 k-points) and 12 s (bands at 15 k-points) on 4 vCPUs (AMD EPYC).", "PBEsol DFPT permittivity and Born charges with their ground state (40 atoms, 3×3×3 k-mesh, 3×3×3 k-mesh for the density and further k-points of its own for the field's response): 9 s on 16 vCPUs (AMD EPYC).", "phonopy, phonon spectrum and thermal properties from given force constants (40 atoms): 5 s on 4 vCPUs (AMD EPYC).", "phonopy, phonon dispersion from given force constants (40 atoms): 2 s on 4 vCPUs (AMD EPYC).", "Together these used 3.0 vCPU-hours."]}}